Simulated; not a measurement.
{"formula": "La6AsP2Te3", "space_group": "C2/m", "property": "Bader charges", "method": {"name": "r²SCAN+rVV10, with Bader's analysis of the density", "program": "our DFT code", "known_error": "In our tests on over 100 crystals, our DFT code's and VASP's mean charges of an element differed by 0.01 e in the median, and by about 0.3 e at most, in perchlorates, where our DFT code's match a calculation with all the electrons."}, "notes": ["A Bader charge is not an oxidation state: in a salt it's usually smaller, and in an alloy it also counts how the atoms share the space.", "Our own script averages the atoms' charges, and gives any maximum of the density on a bond between two like atoms of a non-metal or metalloid to those atoms.", "Electrons between the atoms, as in an electride, count as an atom's unless the density has a maximum there.", "The values leave out spin–orbit coupling."], "values": {"mean_charges_e": {"La": 1.6, "As": -1.79, "P": -1.89, "Te": -1.34}, "mean_basin_volumes_Å3": {"La": 23.6, "As": 35.4, "P": 33.3, "Te": 42.1}}, "structure": {"cell": {"a": 19.504, "b": 4.383, "c": 8.979, "beta": 105.34}, "sites": [["La", "4i", 0.1624, 0, 0.1053], ["La", "4i", 0.1744, 0, 0.5654], ["La", "4i", 0.491, 0, 0.7612], ["As", "2a", 0, 0, 0], ["P", "4i", 0.3329, 0, 0.6662], ["Te", "2c", 0, 0, 0.5], ["Te", "4i", 0.3348, 0, 0.1664]], "relaxed_in": "r²SCAN+rVV10", "starting_structure": "a calculated one from the Alexandria database"}, "ground_state": {"method": "r²SCAN+rVV10", "program": "our DFT code", "energy_above_hull_meV_per_atom": 0, "magnetic_order": "none"}, "run_times": {"this_property": ["Our DFT code, r²SCAN+rVV10 single point with Bader charges (12 atoms, 288 k-points): 30 s on 16 vCPUs (AMD EPYC)."]}}